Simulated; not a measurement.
{"material": "amorphous SiO₂/largely crystalline HfO₂ with an oxide layer of 75% Mg and 25% La", "family": "dipole layers between amorphous silica and largely crystalline hafnia", "design": {"dopant": "La", "codopant": "Mg", "share": 75}, "added_cations_1e14_per_cm2": {"La": 1.81, "Mg": 5.44}, "method": "Learned potentials made this structure. NEP89 quenched the two films, and PET-MAD relaxed them, and then, with every mass set to 25 u, melted the middle of the stack at 5000 K, held it at 3200 K for 4.5 ps, cooled it to 1400 K in 9 ps and then to 100 K, and relaxed it. r²SCAN at 500 eV (PAW, Γ point, dipole correction) then relaxed it for up to 12 steps, towards 0.12 eV/Å. Atoms tagged 0 stayed where the potentials put them, and those tagged 2 moved as one body. The undoped stacks' and crystalline oxides' values were calculated beforehand in the DFT code, with the same PAW files. A threshold shift is the vacuum step of a blank, which is the same stack with a layer of HfO₂, less this stack's.", "check_against_measurements": "This method missed its check: for six elements, differences between mean shifts were 0.32 V off, where 0.25 was allowed and predicting no change gives 0.44. That supports a large change's direction, and not its size. The other quantities are unchecked.", "limits": "There is no silicon channel, gate metal or fixed charge, and the layer was put at the interface by hand. The potentials have no explicit long-range electrostatics. PET-MAD's energies favour large dipoles more than r²SCAN's do, so it probably exaggerates differences between layers. The slab's free faces can set its gap. The melt's height is fixed by an assumed volume for each oxide, which the added thickness mostly repeats.", "note": "This is one small glass. Its step scatters from glass to glass by 0.6 to 1.2 V, depending on the layer, so only the mean of many is a prediction. A state's shares are as the DFT code divides it among the atoms, and another division would give other shares.", "zero_of_the_shifts": "The blank only adds HfO₂ to HfO₂, which should shift nothing, yet its vacuum step lies 0.26 ± 0.05 V from that of the stack with no layer, for an unknown cause. So the zero of these shifts is unsure by about that much, and those from the blank were mostly more negative than the measured ones.", "threshold_shift_of_all_cells_V": {"mean": -0.414, "standard_error": 0.083, "cells": 127, "mean_from_the_stack_with_no_layer": -0.152}, "r2SCAN": {"vacuum_step_hafnia_less_silica_eV": -1.462, "slab_gap_eV": 3.957, "highest_filled_state_shares": {"O": 0.95, "Si": 0.03, "Hf": 0.01, "Mg": 0.01, "La": 0.0}, "lowest_empty_state_shares": {"O": 0.39, "Si": 0.0, "Hf": 0.61, "Mg": 0.0, "La": 0.0}, "threshold_shift_V": -0.123, "largest_force_left_eV_per_angstrom": 0.076, "dopants": {"La": {"effective_coordination_number": 5.38, "oxygen_bond_angstrom": 2.437, "share_of_its_oxygens_on_Si": 0.2, "share_of_its_oxygens_on_Hf": 0.8}, "Mg": {"effective_coordination_number": 3.92, "oxygen_bond_angstrom": 1.98, "share_of_its_oxygens_on_Si": 0.58, "share_of_its_oxygens_on_Hf": 0.53}}, "Si_O_Si_bridges": 41, "oxygens_on_one_Si": 14, "O_O_bonds": 0}, "structure_from_the_learned_potentials": {"cell_angstrom": [10.5, 10.5, 28.0], "elements": "O O Si O O O O Si O O O Si O O O Si O Si Si O O O O O O O Si O Si Si O O O Si O O Si O Si O Si O O O O Si O O Si O Si O O O O Si O O Si O O Si Si O O Si Si O Si Si O O O Hf O Hf O Hf Hf Hf Hf Hf O O O O O Hf O O O O O O O Hf O Hf O Hf O Hf O O Hf O Hf O Hf O O O Hf O O O O Hf O O O O O Hf O Hf Hf O O O Hf O Hf O O O O Hf O Hf O O O O Mg O La O Mg La O Mg Mg O Mg O O Mg O O O", "tags": "01110110011110011111010011011001010100000110011000001100011110110000110111122212122222121112121122212221112212111122212212121121121111112222212111111111111111111", "positions_angstrom": [[8.967, 6.445, 8.12], [9.244, 6.7, 12.405], [0.511, 2.061, 10.682], [5.064, 6.621, 9.772], [9.405, 0.626, 8.006], [5.722, 3.345, 13.207], [9.168, 5.085, 10.253], [9.169, 3.607, 6.251], [5.308, 5.463, 5.292], [5.631, 6.933, 12.194], [8.057, 4.557, 12.735], [1.575, 6.569, 15.302], [4.368, 9.34, 11.595], [7.286, 8.563, 7.883], [1.901, 3.538, 7.533], [1.027, 0.036, 12.765], [8.666, 0.042, 10.533], [1.988, 4.285, 8.937], [9.797, 10.36, 9.345], [2.789, 9.395, 9.555], [4.008, 9.13, 7.372], [3.564, 4.713, 9.072], [6.119, 5.39, 7.725], [0.86, 5.498, 8.793], [6.316, 0.342, 11.08], [7.562, 6.579, 15.135], [3.455, 10.267, 8.368], [9.42, 2.406, 10.666], [2.973, 8.822, 11.065], [6.698, 5.622, 6.173], [3.082, 10.198, 5.21], [0.624, 0.624, 9.855], [2.336, 0.606, 7.544], [9.436, 5.18, 11.873], [7.866, 4.524, 5.826], [1.06, 1.557, 12.134], [9.377, 0.523, 6.379], [7.292, 7.122, 5.817], [1.704, 3.716, 5.93], [3.676, 7.601, 5.077], [1.979, 0.696, 5.949], [1.693, 9.333, 11.913], [7.67, 3.062, 15.013], [3.804, 6.419, 7.257], [4.608, 0.813, 8.891], [4.31, 3.384, 12.373], [6.86, 2.29, 9.958], [8.884, 2.026, 5.927], [8.414, 7.812, 8.794], [9.402, 3.874, 7.836], [4.685, 5.792, 8.448], [0.396, 0.261, 5.801], [1.49, 3.194, 10.043], [3.014, 7.184, 11.211], [2.661, 4.949, 5.367], [9.754, 5.168, 8.741], [0.123, 4.007, 5.568], [7.87, 1.893, 12.608], [8.0, 1.545, 10.954], [4.094, 4.851, 11.704], [7.745, 7.867, 10.271], [7.172, 8.71, 6.25], [7.332, 3.242, 13.407], [4.425, 2.281, 11.156], [8.358, 9.813, 5.88], [4.127, 9.036, 5.756], [3.829, 6.07, 5.674], [2.122, 2.226, 5.373], [4.426, 6.363, 11.292], [5.444, 1.423, 10.214], [5.762, 9.239, 5.584], [9.787, 8.761, 9.038], [7.265, 0.008, 15.297], [7.412, 3.375, 17.205], [2.25, 3.947, 17.387], [3.94, 9.338, 21.388], [0.438, 5.457, 22.868], [2.187, 1.502, 22.492], [5.336, 0.407, 15.575], [7.435, 4.094, 21.398], [5.62, 5.733, 18.85], [2.188, 6.754, 22.496], [9.178, 5.505, 20.917], [7.44, 7.902, 22.923], [9.176, 0.254, 20.905], [0.438, 7.9, 22.919], [3.933, 9.596, 19.356], [0.438, 4.091, 21.394], [9.532, 9.745, 17.028], [1.915, 6.614, 16.936], [3.756, 1.528, 18.665], [5.691, 8.224, 21.108], [7.479, 4.23, 19.136], [2.187, 5.504, 20.913], [0.536, 6.883, 19.03], [0.557, 8.253, 17.44], [7.435, 2.649, 22.921], [7.437, 9.34, 21.389], [9.184, 2.978, 21.105], [9.212, 5.832, 18.756], [9.187, 8.224, 21.104], [0.437, 9.339, 21.39], [7.432, 0.207, 22.863], [9.434, 7.059, 17.082], [6.294, 8.807, 11.412], [0.433, 9.542, 19.241], [9.183, 1.504, 22.491], [5.686, 2.978, 21.107], [2.254, 0.175, 18.79], [5.689, 5.506, 20.915], [4.001, 4.25, 19.287], [5.448, 9.709, 17.159], [0.314, 3.124, 17.431], [3.936, 1.968, 15.811], [3.939, 0.204, 22.861], [2.189, 2.975, 21.102], [0.438, 2.648, 22.914], [9.335, 0.332, 18.709], [5.685, 0.255, 20.903], [3.938, 7.899, 22.919], [7.466, 10.026, 19.133], [2.188, 8.225, 21.104], [7.305, 6.815, 18.6], [5.689, 6.753, 22.501], [7.435, 8.734, 12.913], [4.112, 3.096, 17.482], [5.686, 1.5, 22.491], [9.188, 4.498, 17.102], [0.333, 4.361, 19.199], [0.43, 0.207, 22.861], [5.526, 0.268, 18.809], [8.865, 1.949, 17.555], [2.254, 5.644, 18.734], [0.896, 8.08, 15.313], [0.293, 4.476, 12.245], [0.674, 1.528, 18.604], [7.434, 5.458, 22.879], [9.186, 6.755, 22.5], [3.934, 2.647, 22.921], [3.938, 4.091, 21.395], [2.185, 0.252, 20.908], [0.561, 2.341, 15.652], [3.938, 5.457, 22.87], [3.962, 6.729, 18.697], [9.172, 8.594, 12.008], [3.037, 3.26, 13.344], [9.308, 0.818, 14.927], [1.694, 0.255, 14.208], [2.526, 9.262, 15.15], [7.422, 8.305, 16.544], [6.044, 1.898, 17.586], [2.29, 2.051, 14.686], [1.806, 4.89, 13.318], [4.333, 9.657, 14.652], [7.346, 6.69, 13.245], [0.542, 5.359, 14.996], [2.729, 6.421, 14.233], [9.253, 5.763, 15.517], [9.998, 10.074, 12.994], [2.084, 9.653, 17.116], [5.632, 4.498, 17.163]]}, "structure_after_r2SCAN": {"cell_angstrom": [10.5, 10.5, 28.0], "elements": "O O Si O O O O Si O O O Si O O O Si O Si Si O O O O O O O Si O Si Si O O O Si O O Si O Si O Si O O O O Si O O Si O Si O O O O Si O O Si O O Si Si O O Si Si O Si Si O O O Hf O Hf O Hf Hf Hf Hf Hf O O O O O Hf O O O O O O O Hf O Hf O Hf O Hf O O Hf O Hf O Hf O O O Hf O O O O Hf O O O O O Hf O Hf Hf O O O Hf O Hf O O O O Hf O Hf O O O O Mg O La O Mg La O Mg Mg O Mg O O Mg O O O", "tags": "01110110011110011111010011011001010100000110011000001100011110110000110111122212122222121112121122212221112212111122212212121121121111112222212111111111111111111", "positions_angstrom": [[8.967, 6.445, 8.12], [9.303, 6.631, 12.418], [0.547, 2.025, 10.638], [5.086, 6.618, 9.77], [9.405, 0.626, 8.006], [5.778, 3.259, 13.207], [9.175, 5.063, 10.246], [9.169, 3.607, 6.251], [5.308, 5.463, 5.292], [5.641, 6.885, 12.205], [8.045, 4.515, 12.658], [1.852, 6.437, 15.157], [4.37, 9.254, 11.528], [7.286, 8.563, 7.883], [1.901, 3.538, 7.533], [1.082, -0.05, 12.69], [8.715, 0.009, 10.512], [1.992, 4.287, 8.932], [9.836, 10.335, 9.316], [2.781, 9.349, 9.511], [4.008, 9.13, 7.372], [3.564, 4.718, 9.066], [6.119, 5.39, 7.725], [0.86, 5.498, 8.793], [6.342, 0.266, 11.044], [7.731, 6.494, 15.094], [3.455, 10.267, 8.368], [9.461, 2.38, 10.583], [2.98, 8.734, 10.994], [6.698, 5.622, 6.173], [3.082, 10.198, 5.21], [0.671, 0.594, 9.804], [2.336, 0.606, 7.544], [9.452, 5.121, 11.855], [7.866, 4.524, 5.826], [1.064, 1.482, 12.091], [9.377, 0.523, 6.379], [7.292, 7.122, 5.817], [1.704, 3.716, 5.93], [3.676, 7.601, 5.077], [1.979, 0.696, 5.949], [1.69, 9.231, 11.83], [7.821, 2.992, 14.915], [3.804, 6.419, 7.257], [4.608, 0.813, 8.891], [4.392, 3.326, 12.326], [6.905, 2.219, 9.9], [8.884, 2.026, 5.927], [8.414, 7.812, 8.794], [9.402, 3.874, 7.836], [4.685, 5.792, 8.448], [0.396, 0.261, 5.801], [1.526, 3.178, 10.038], [3.013, 7.096, 11.161], [2.661, 4.949, 5.367], [9.754, 5.168, 8.741], [0.123, 4.007, 5.568], [7.923, 1.846, 12.529], [8.063, 1.511, 10.883], [4.2, 4.78, 11.644], [7.775, 7.84, 10.279], [7.172, 8.71, 6.25], [7.392, 3.179, 13.338], [4.498, 2.225, 11.128], [8.358, 9.813, 5.88], [4.127, 9.036, 5.756], [3.829, 6.07, 5.674], [2.122, 2.226, 5.373], [4.449, 6.317, 11.288], [5.496, 1.364, 10.185], [5.762, 9.239, 5.584], [9.802, 8.741, 9.004], [7.492, -0.048, 15.194], [7.657, 3.279, 17.083], [2.51, 3.837, 17.25], [4.224, 9.215, 21.222], [0.722, 5.334, 22.702], [2.471, 1.378, 22.325], [5.562, 0.336, 15.41], [7.719, 3.971, 21.232], [5.901, 5.614, 18.693], [2.472, 6.631, 22.33], [9.462, 5.381, 20.75], [7.724, 7.779, 22.757], [9.46, 0.13, 20.739], [0.722, 7.776, 22.753], [4.208, 9.481, 19.192], [0.721, 3.968, 21.227], [9.823, 9.67, 16.851], [2.217, 6.509, 16.782], [4.025, 1.416, 18.51], [5.974, 8.1, 20.941], [7.727, 4.114, 19.005], [2.47, 5.38, 20.747], [0.829, 6.775, 18.866], [0.844, 8.149, 17.268], [7.719, 2.526, 22.754], [7.721, 9.217, 21.222], [9.468, 2.854, 20.938], [9.489, 5.748, 18.608], [9.471, 8.101, 20.938], [0.72, 9.216, 21.224], [7.716, 0.084, 22.696], [9.704, 6.985, 16.944], [6.31, 8.75, 11.424], [0.716, 9.418, 19.072], [9.467, 1.38, 22.324], [5.97, 2.854, 20.941], [2.534, 0.066, 18.63], [5.973, 5.383, 20.748], [4.287, 4.131, 19.13], [5.662, 9.614, 16.979], [0.561, 3.042, 17.307], [4.149, 1.864, 15.671], [4.223, 0.081, 22.695], [2.473, 2.851, 20.935], [0.722, 2.524, 22.748], [9.626, 0.224, 18.538], [5.969, 0.131, 20.737], [4.222, 7.775, 22.752], [7.744, 9.91, 18.933], [2.472, 8.101, 20.938], [7.584, 6.703, 18.473], [5.973, 6.63, 22.335], [7.469, 8.645, 12.907], [4.372, 2.99, 17.328], [5.969, 1.377, 22.325], [9.424, 4.413, 16.967], [0.6, 4.258, 19.054], [0.713, 0.083, 22.695], [5.791, 0.15, 18.638], [9.122, 1.854, 17.423], [2.541, 5.536, 18.573], [1.203, 7.959, 15.146], [0.267, 4.351, 12.242], [0.95, 1.413, 18.43], [7.718, 5.334, 22.712], [9.47, 6.631, 22.334], [4.218, 2.523, 22.754], [4.222, 3.967, 21.229], [2.468, 0.128, 20.742], [0.785, 2.292, 15.524], [4.221, 5.333, 22.704], [4.244, 6.611, 18.56], [9.208, 8.52, 12.004], [3.101, 3.153, 13.25], [9.5, 0.841, 14.83], [1.83, 0.155, 14.096], [2.766, 9.198, 14.988], [7.686, 8.269, 16.433], [6.293, 1.788, 17.433], [2.482, 1.922, 14.595], [1.846, 4.715, 13.24], [4.549, 9.633, 14.442], [7.366, 6.611, 13.225], [0.749, 5.272, 14.916], [2.963, 6.181, 14.065], [9.457, 5.704, 15.386], [10.06, 9.99, 12.973], [2.362, 9.57, 16.945], [5.891, 4.386, 17.012]]}, "run_times": ["melt and quench of 2 cells with the learned potential PET-MAD, 64 runs (161 atoms): 1,964 to 5,217 s each on 4 vCPUs (AMD EPYC, Intel Xeon).", "r²SCAN relaxation, 127 runs (161 atoms): 102 to 968 s each on 16 vCPUs (AMD EPYC, Intel Xeon).", "HSE06 single point, 4 runs (161 atoms): 380 to 702 s each on 16 vCPUs (AMD EPYC, Intel Xeon)."]}